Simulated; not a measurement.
{"formula": "RbI", "space_group": "Fm-3m", "property": "the optical frequencies, with the atoms that move in each", "method": {"name": "lattice dynamics at Γ, starting from the crystal as relaxed in AM05", "program": "VASP 6.6.1", "run_in": "AM05", "as_run": ["VASP calculated the vibrations at Γ from displacements in AM05, for the relaxed crystal."], "in_general": "The harmonic frequencies at the zone centre of the primitive cell are calculated in the ground state's own method and magnetic order, for a metal or an insulator. They leave out the longitudinal shift, anharmonicity and the rest of the zone, so they can't show that a crystal is stable. Against 15 or more crystals' measurements, r²SCAN's and HSE06's highest frequency was typically 2 or 3% off, more if soft. Our DFT code gives the force constants, or VASP the forces on displaced atoms, from which our own scripts take them. The scripts impose the crystal's symmetry and the acoustic sum rule, and find the modes."}, "notes": ["VASP calculated the vibrations at Γ from displacements in AM05, for the relaxed crystal."], "structure": {"cell": {"a": 7.452}, "sites": [["Rb", "4a", 0, 0, 0], ["I", "4b", 0.5, 0.5, 0.5]], "relaxed_in": "AM05", "starting_structure": "a measured one from the Crystallography Open Database"}, "values": {"lowest_optical_vibration_at_Γ_in_cm⁻¹": 63, "highest_vibration_at_Γ_without_the_longitudinal_shift_in_cm⁻¹": 63}, "notes_on_the_results": {"notes": ["Optical vibrations at Γ in cm⁻¹: 63 (×3). Its kinetic energy is 60% Rb and 40% I. In a polar crystal these are the transverse frequencies.", "Each element's frequency in cm⁻¹, if one of its atoms moved in every primitive cell, all in step, with the other atoms held, as a root mean square over sites and directions: Rb 48 and I 40. The root mean square of all the frequencies at Γ, with the three acoustic ones as zero, is 44 cm⁻¹."]}, "run_times": {"this_calculation": ["VASP, AM05 forces in one displaced cell for Γ phonons, 2 runs (2 atoms, 5×5×5 k-mesh): 31 to 38 s each on 16 vCPUs."]}}